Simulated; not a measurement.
{"formula": "Pd2AgB", "space_group": "R-3m", "property": "relaxed structure and formation energy", "method": {"name": "r²SCAN", "program": "dft", "known_error": "On alloys and other crystals with few anions or none in our tests, it missed measured formation enthalpies by 0.05 eV per atom and volumes by 1.5% on average. Its competing phases and elements may have used any of our builds. Put on one zero, their energies agreed within 0.13 meV per atom in nine of ten, but about one magnetic run in fifty ended in another state."}, "notes": ["A learned potential took the relaxation's first steps, and DFT finished it. No distortion of lower symmetry was looked for, except any that an order of spins or orbitals brings, so the crystal may be unstable against one.", "The hull is built from a list of measured and predicted phases of these elements, in the same method. Most of those were relaxed by a learned potential and then loosely by DFT, which in a few left the potential's cell as it was.", "In our tests the cohesive energies of 22 transition metals missed by 0.4 eV per atom on average, and a compound carries its elements' errors in proportion.", "The states at the Fermi level are averaged over about 0.1 eV.", "The formation energy is relative to fcc Pd (ferromagnetic in r²SCAN, unlike the real metal; the moments lower that metal by about 10 meV per Pd atom), fcc Ag and α-rhombohedral B.", "Our list of phases has no other structure of this formula, so none was compared."], "values": {"formation_energy_eV_per_atom": -0.148, "energy_above_hull_meV_per_atom": 60, "cohesive_energy_eV_per_atom": 4.46, "band_gap_eV": 0.0, "states_at_fermi_level_per_eV_per_atom": 0.22, "unenhanced_sommerfeld_coefficient_mJ_per_K2_per_mol_of_atoms": 0.53, "density_g_per_cm3": 9.79, "volume_Å3_per_atom": 14.06, "magnetic_order": "none", "dimensions_of_bonding": 3, "is_polar": false, "nearest_neighbours_Å": {"Pd–B": 2.12, "Pd–Ag": 2.87}, "neighbours": {"Pd": "3 B at 2.12 Å, 3 Ag at 2.87 Å and 3 Pd at 2.90 Å", "Ag": "6 Pd at 2.87 Å and 6 Ag at 3.10 Å [cuboctahedron]", "B": "6 Pd at 2.12 Å [BPd₆ octahedron, angles 86 to 94°]"}, "lowest_mixture_of_other_formulas": [{"formula": "Pd2B", "space_group": "Pnnm", "share_of_atoms": 0.75, "formation_energy_eV_per_atom": -0.277, "structure_is_from": "the Materials Project"}, {"formula": "Ag", "share_of_atoms": 0.25}], "energy_above_that_mixture_meV_per_atom": 60}, "structure": {"cell": {"a": 3.101, "c": 20.263}, "sites": [["Pd", "6c", 0, 0, 0.2228], ["Ag", "3a", 0, 0, 0], ["B", "3b", 0, 0, 0.5]], "relaxed_in": "r²SCAN", "before_relaxation": {"source": "a calculated one from the Alexandria database", "space_group": "R-3m", "cell": {"a": 3.076, "c": 21.046}, "sites": [["Pd", "6c", 0, 0, 0.2231], ["Ag", "3a", 0, 0, 0], ["B", "3b", 0, 0, 0.5]]}}, "notes_on_the_results": {"notes": ["No lower state came from starting with parallel spins."]}, "run_times": {"relaxation_and_ground_state": ["The learned potential PET-MAD, first guess at the structure, which DFT may not use (4 atoms): 10 s on 4 vCPUs (AMD EPYC).", "r²SCAN single point, 4 runs (4 atoms): from 4 s (200 k-points, spin-polarised) to 5 s (722 k-points, spin-polarised, light settings) on 4 vCPUs, summing to 18 s.", "r²SCAN relaxation (4 atoms, 722 k-points, 7 steps): 8 s on 4 vCPUs (AMD EPYC).", "r²SCAN relaxation (4 atoms, 4,624 k-points, 8 steps): 11 s on 16 vCPUs (AMD EPYC).", "r²SCAN single point with band energies (4 atoms, 800 k-points, bands at 438 k-points): 8 s on 4 vCPUs (AMD EPYC).", "Together these used 5.9 vCPU-minutes."]}}